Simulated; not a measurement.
{"formula": "HfFeGe", "space_group": "P4/nmm", "property": "magnetic ground state among collinear orders", "method": {"name": "r²SCAN", "program": "dft", "known_error": "On metals of V to Ni other than oxides and halides in our tests, it told rightly whether a magnet has a net moment or is an antiferromagnet in 82 of 96, made strong magnets' net moments 14% too large on average, and gave moments to 13 of 22 that have no magnetic order. Its competing phases and elements may have used any of our builds. Put on one zero, their energies agreed within 0.13 meV per atom in nine of ten, but about one magnetic run in fifty ended in another state."}, "notes": ["The moments are spins alone, and a site's is that within a sphere whose radius is about 0.4 of its atom's shortest bond.", "The values with spin–orbit coupling rest on a further run, with no atom moved and the spins started along c. All the others leave it out.", "The polarisation is averaged over about 0.1 eV.", "Moments that are too large can reverse the polarisation's sign, as they do in iron.", "r²SCAN puts the magnetic metals Cr, Fe and Co too low in energy beside many of their compounds, so one that has been made can seem unstable, most of all where that element is among its competing phases.", "In our tests r²SCAN made most magnetic metals' net moments too large, a few by over half. A weak moment can be several times too large, and even a large one may not be real."], "caution": "Some of these results are doubtful; see the notes after them.", "structure": {"origin_choice": 2, "cell": {"a": 3.715, "c": 6.929}, "sites": [["Hf", "2c", 0.25, 0.25, 0.3531], ["Fe", "2a", 0.75, 0.25, 0], ["Ge", "2c", 0.25, 0.25, 0.7544]], "relaxed_in": "r²SCAN", "starting_structure": "a calculated one from the Alexandria database"}, "values": {"magnetic_order": "ferromagnetic", "kind_of_order_is_decided_in_this_method": true, "net_moment_μB_per_formula_unit": 2.55, "magnetisation_T": 0.62, "site_moments_μB": {"Hf": -0.05, "Fe": 2.74}, "spin_polarisation_at_fermi_level_percent": 2, "with_spin_orbit": {"sizes_of_spin_moments_μB": {"Fe": 2.72}, "net_spin_moment_μB_per_formula_unit": 2.51}, "without_it_on_the_same_k_points": {"sizes_of_spin_moments_μB": {"Fe": 2.72}, "net_spin_moment_μB_per_formula_unit": 2.51}, "list_of_orders": [{"order": "parallel spins", "energy_meV_per_magnetic_atom": 0}, {"order": "spins opposed in none of the Fe–Fe pairs at 2.63 Å, none at 3.72 Å and all at 6.93 Å", "energy_meV_per_magnetic_atom": 16.5}, {"order": "spins opposed in 1/4 of the Fe–Fe pairs at 2.63 Å, half at 3.72 Å and none at 6.93 Å", "energy_meV_per_magnetic_atom": 93}, {"order": "spins opposed in half of the Fe–Fe pairs at 2.63 Å, half at 3.72 Å and none at 6.93 Å", "energy_meV_per_magnetic_atom": 185}, {"order": "spins opposed in all of the Fe–Fe pairs at 2.63 Å, none at 3.72 Å and all at 6.93 Å", "energy_meV_per_magnetic_atom": 390}]}, "ground_state": {"method": "r²SCAN", "program": "dft", "energy_above_hull_meV_per_atom": 12}, "notes_on_the_results": {"notes": ["By their coarse meshes of k-points, the list's energies can be several meV off.", "The crystal lies 12 meV per atom above another structure of this formula, one from our own calculations in space group Pnma.", "This is the lowest state found from 16 collinear starts. The list's distances and energies, per Fe, are from rougher runs with fewer k-points, on the structure relaxed from parallel spins. With the two compared states relaxed and with the full k-points, the best other state lies 19.1 meV per Fe higher. The list leaves out further states, from +203 up."]}}